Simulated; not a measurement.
{"formula": "LiH", "space_group": "Fm-3m", "property": "point defect", "of": {"defect": "Ca on Li's site"}, "method": {"name": "HSE06 supercell at one k-point, with the atoms held where r²SCAN left them after a search in PBEsol, and corrected for its size", "program": "VASP 6.6.1, with our DFT code for the band gap and the permittivities, and pydefect 0.10.1 for the correction"}, "notes": ["Charges from +1 to −1 were calculated, in a supercell of 96 atoms whose images lie 9.8 Å apart. There, at one mean-value k-point, away from Γ, VASP relaxed nine defect structures with PBEsol, and then, with r²SCAN, the best at each charge that the defect held. A relaxation stops, often at its first step in the second functional, once it is predicted to gain under 4 meV more in the first or 8 meV in the second, and that gain is counted. One that runs out of steps may have up to 50 meV left. The size correction (after Kumagai and Oba) uses a static permittivity of 13.4.", "Only the nearest neighbours are listed, so longer bonds may be left out.", "The remaining notes are on the crystal's structure and ground state.", "The gap in r²SCAN is typically 20 to 30% too narrow, by our tests."], "caution": "Some of these results are doubtful; see the notes after them.", "values": {"host_band_gap_eV": 3.97, "stable_charges": [1, 0], "further_charges_may_be_stable": true, "transition_levels": [{"charges": "+1/0", "above_valence_band_eV": null, "below_conduction_band_eV": null}]}, "structure": {"cell": {"a": 4.005}, "sites": [["Li", "4a", 0, 0, 0], ["H", "4b", 0.5, 0.5, 0.5]], "relaxed_in": "r²SCAN", "starting_structure": "a measured one, of the deuterated compound, from the Crystallography Open Database"}, "ground_state": {"method": "r²SCAN", "program": "our DFT code", "energy_above_hull_meV_per_atom": 0, "magnetic_order": "none"}, "notes_on_the_results": {"notes": ["VASP then ran HSE06 on two of the defect's structures and on the perfect cell, with the atoms held. Those are the states that were stable in r²SCAN or might become so, and the hybrid hasn't tested any other charge. The valence-band top is the perfect cell's highest level, moved by r²SCAN's step from its k-point to the true top, and the gap of 4.0 eV is HSE06's by our DFT code.", "A carrier is widely spread in the hybrid. In so small a cell its exchange with itself and the size correction then make its level too deep, so that isn't settled.", "As the Fermi level rises through the gap, the defect's charge goes from +1 to 0. (+1/0) isn't settled, and came out 3.89 eV above the valence-band top and 0.08 eV below the conduction-band bottom. No negative state was found to be stable in the gap.", "Counting from the valence-band top, the study from r²SCAN's energies, in the same gap, has (+1/0) at 3.88 eV.", "At a charge of +1, it has 6 H at 2.15 Å, where Li had 6 H at 2.00 Å. At a charge of 0, with one unpaired electron, it has 6 H at 2.16 to 2.21 Å, where Li had 6 H at 2.00 Å.", "At a charge of 0 a carrier has a wide orbital, which in so small a cell gains up to 0.17 eV too much by exchange with itself, so it may be bound that much less.", "At a charge of −1 the extra electrons spread widely from each of the search's usual starting structures that settled in PBEsol, whose conduction band lies too low. So three distorted starting structures were relaxed again at a k-point where that band lies 0.77 eV higher. None gave a settled structure with those electrons localised in the gap. A DX centre isn't ruled out.", "HSE06 often makes so wide a gap too narrow, by a few tenths of an eV or, in the widest, by over 2 eV, so levels may lie further from one edge or both than is given, and one just inside the true gap may be missed.", "The remaining notes are on the crystal's structure and ground state.", "Its volume ends 5% smaller than in the measured structure from which it began, which is beyond the usual error."], "on_the_method": {"known_error": "Twenty donors' levels were 0.13 eV from measured ones on average, but the eight deeper than 0.1 eV were 0.3 off and the worst 1.2."}}, "run_times": {"this_property": ["Our DFT code, r²SCAN single point (2 atoms, 8×8×8 k-mesh): 3 s on 4 vCPUs (Intel Xeon).", "Our DFT code, HSE06 single point with band energies (2 atoms, 7×7×7 k-mesh, bands at 1 k-point): 3 s on 16 vCPUs (Intel Xeon).", "Our DFT code, r²SCAN single point with band energies (2 atoms, 10×10×10 k-mesh, bands at 4 k-points): 3 s on 4 vCPUs (Intel Xeon).", "Our DFT code, r²SCAN DFPT Γ-point phonons, permittivity and Born charges with their ground state (2 atoms, 8×8×8 k-mesh, 12×12×12 k-mesh for the density and further k-points of its own for the field's response): 8 s on 4 vCPUs (Intel Xeon).", "pydefect, finite-size charge corrections, 9 runs: 2 s each on 4 vCPUs (Intel Xeon), summing to 18 s.", "Its runs, timed or not, include those on the perfect crystal, and the semilocal search for the defect's structures."]}}